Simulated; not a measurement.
{"material": "amorphous Ge₃₉Se₅₄Te₇", "family": "selector and phase-change alloys", "design": {"base": "Se", "second": "Te", "second_percent": 7, "third": "Ge", "third_percent": 39, "fourth": null, "fourth_percent": 0}, "nominal_atomic_percent": {"Ge": 39.0, "Se": 54.0, "Te": 7.0}, "method": "One cell of this glass, which learned potentials quenched from the melt and DFT then relaxed. One cell's values scatter about the glass's. The melts were cooled under a load, which was chosen to bring six trial glasses near their measured densities. So fast a quench leaves more disorder than a real glass has, and the composition may really crystallise or unmix. VASP then calculated the cells in r²SCAN+rVV10 at one k-point, without spin. A learned potential proposes how the ions follow a strain or a field, and directions in which it slides are pinned. That can leave one cell's modulus a fifth too high. The moduli are Voigt's averages, an upper bound. Neighbours are counted within 0.4 Å of the sum of their covalent radii but not across four-membered rings, and their means are over the atoms. The mean bond length averages each kind of bond's median. The formation energy is from the elements' crystals and molecules, with no correction. The electrons' responses are plain r²SCAN's. The spectrum is of independent electrons on a finer mesh, with the empty bands raised by HSE06's shift. Tauc's line is fitted where α is 100,000 to 400,000 per cm. The index is at 1550 nm, from that spectrum alone. The index leaves out the defects' absorption, below the Tauc gap or under 0.25 eV in r²SCAN. A nearly gapless cell's index can be a fifth from the others'.", "check_against_measurements": {"summary": "Against measurements on chalcogenide films and glasses, this method's mean error, and its root-mean-square error in a change, were: density 3% low and 4% (32 cases, and 1 with no value); Young's modulus 14% low and 20% (32 cases); index 7% high and 11% (18 cases); dielectric constant κ 4% high and 24% (8 cases, and 2 with no value); Tauc gap 22% low and 29% (27 cases). Over amorphous materials of all sorts, they were 1% high and 2% for 50 bond lengths, and 1% high and 13% for 53 coordination numbers. Between like materials the Tauc gap did no better than predicting no change. There were too few cases to judge dielectric constant κ. No formation energy or thermal conductivity was compared.", "properties": {"density": {"bar": "met", "least_change_taken_as_resolved": "10%"}, "Young's modulus": {"bar": "missed, with an error in a change of 20%, against a bar of 13% and 44% for predicting no change", "least_change_taken_as_resolved": "22%"}, "refractive index": {"bar": "missed, with an error in a change of 11%, against a bar of 3.5% and 22% for predicting no change", "least_change_taken_as_resolved": "13%"}, "mean bond length": {"bar": "missed, with an error in a change of 2.7% among films, against a bar of 2% and 22% for predicting no change", "least_change_taken_as_resolved": "4%"}, "mean coordination number": {"bar": "missed, with an error in a change of 13% (15% among films), against a bar of 10% and 69% for predicting no change", "least_change_taken_as_resolved": "17%"}}, "failed": {"Tauc gap, between like materials": "an error in a change of 29%, against a bar of 9% and 24% for predicting no change"}}, "atoms_in_the_cell": {"Ge": 39, "Se": 54, "Te": 7}, "density_g_per_cm3": 4.505, "youngs_modulus_gpa": 21.784, "mean_coordination": 2.78, "mean_bond_length_angstrom": 2.432, "formation_energy_ev_per_atom": -0.159, "static_dielectric_constant": 12.324, "refractive_index": 2.853, "tauc_gap_ev": 1.145, "bulk_modulus_gpa": 17.205, "shear_modulus_gpa": 8.45, "electronic_dielectric_constant": 7.722, "hse06_gap_between_levels_at_gamma_ev": 1.036, "failures": [], "structure_from_the_learned_potential": {"cubic_cell_side_angstrom": 14.281, "positions_angstrom": {"Ge": [[2.256, 3.106, 13.68], [14.087, 2.935, 2.631], [8.078, 7.506, 2.926], [12.111, 14.087, 11.386], [4.522, 8.234, 2.549], [8.07, 0.289, 4.225], [9.788, 11.831, 12.811], [2.891, 11.361, 1.634], [2.633, 2.774, 3.803], [7.211, 7.851, 7.172], [0.713, 5.933, 8.837], [12.905, 8.891, 4.392], [7.805, 1.774, 9.864], [2.007, 3.531, 7.201], [10.285, 12.562, 5.275], [5.27, 6.441, 13.695], [5.099, 8.401, 10.437], [7.4, 12.771, 11.061], [4.507, 13.775, 5.756], [11.775, 12.195, 8.388], [12.021, 11.901, 3.69], [10.532, 8.624, 0.088], [12.008, 6.445, 12.126], [4.446, 0.466, 10.982], [0.881, 11.887, 6.495], [10.845, 1.248, 3.068], [3.917, 13.869, 3.223], [5.541, 0.055, 13.894], [9.618, 5.7, 9.265], [12.945, 3.107, 13.056], [8.123, 5.704, 6.136], [6.544, 5.642, 3.023], [1.716, 8.305, 8.582], [4.277, 10.819, 7.754], [13.869, 1.815, 9.468], [3.843, 0.193, 8.357], [14.211, 9.877, 7.802], [13.018, 8.484, 0.565], [6.155, 4.81, 10.14]], "Se": [[6.052, 3.071, 8.58], [7.019, 13.782, 8.983], [9.708, 4.339, 7.333], [2.801, 4.619, 9.086], [6.634, 9.353, 2.42], [6.304, 4.762, 0.81], [9.904, 11.299, 7.18], [14.159, 10.957, 4.248], [2.776, 12.277, 8.908], [9.389, 7.48, 4.887], [5.532, 11.611, 5.927], [11.798, 3.45, 3.069], [6.436, 8.159, 12.412], [8.306, 4.893, 11.127], [12.802, 10.489, 9.639], [6.399, 1.05, 5.641], [0.674, 1.467, 4.28], [9.337, 6.826, 1.029], [10.329, 8.111, 12.064], [10.676, 13.959, 9.527], [5.482, 6.685, 8.776], [6.236, 1.818, 11.892], [3.3, 8.851, 6.868], [6.039, 10.257, 9.284], [10.97, 9.813, 3.287], [13.881, 10.704, 0.841], [4.54, 6.416, 4.05], [4.195, 1.815, 2.307], [0.002, 1.907, 0.456], [5.085, 12.383, 1.653], [2.852, 9.698, 3.341], [8.611, 1.495, 2.242], [11.147, 1.703, 12.475], [0.092, 14.155, 10.864], [8.59, 13.883, 12.842], [9.163, 7.927, 8.67], [11.913, 5.448, 9.978], [7.482, 4.074, 4.48], [8.734, 10.809, 10.945], [1.516, 4.596, 2.758], [3.503, 7.551, 0.502], [1.71, 13.183, 2.565], [3.85, 3.328, 5.728], [13.236, 13.369, 6.963], [5.189, 12.556, 12.063], [1.488, 1.283, 7.867], [2.759, 8.727, 10.757], [12.106, 12.128, 12.695], [12.808, 8.203, 6.631], [11.625, 4.876, 13.931], [8.346, 12.257, 3.891], [9.338, 10.634, 0.509], [10.221, 0.764, 5.444], [0.245, 4.941, 6.596]], "Te": [[1.681, 10.758, 13.664], [4.185, 4.907, 11.942], [2.874, 0.517, 13.166], [13.572, 7.074, 2.676], [14.273, 7.565, 12.758], [0.621, 3.678, 11.425], [12.122, 13.642, 1.798]]}}, "structure_relaxed_by_dft": {"cubic_cell_side_angstrom": 14.334, "positions_angstrom": {"Ge": [[2.285, 3.006, 13.84], [14.146, 2.896, 2.683], [8.115, 7.509, 2.951], [12.165, 14.163, 11.391], [4.55, 8.262, 2.558], [8.086, 0.269, 4.244], [9.839, 11.894, 12.824], [2.903, 11.35, 1.591], [2.644, 2.792, 3.865], [7.216, 7.873, 7.261], [0.622, 6.019, 8.889], [12.914, 8.903, 4.42], [7.784, 1.837, 9.943], [1.988, 3.548, 7.279], [10.335, 12.594, 5.309], [5.371, 6.505, 13.727], [5.073, 8.442, 10.445], [7.421, 12.816, 11.083], [4.439, 13.827, 5.69], [11.849, 12.269, 8.412], [12.077, 11.946, 3.749], [10.575, 8.69, 0.083], [12.03, 6.444, 12.168], [4.475, 0.494, 11.053], [0.903, 11.926, 6.502], [10.891, 1.272, 3.113], [3.948, 13.925, 3.157], [5.584, 14.315, 13.987], [9.607, 5.692, 9.34], [13.036, 3.132, 13.102], [8.18, 5.786, 6.171], [6.584, 5.631, 3.034], [1.762, 8.271, 8.528], [4.324, 10.897, 7.753], [13.986, 1.867, 9.46], [4.028, 0.218, 8.4], [14.32, 9.929, 7.843], [13.065, 8.525, 0.557], [6.107, 4.849, 10.193]], "Se": [[5.927, 3.065, 8.688], [6.995, 13.875, 9.016], [9.677, 4.338, 7.397], [2.731, 4.679, 9.173], [6.674, 9.371, 2.541], [6.352, 4.786, 0.794], [9.962, 11.34, 7.216], [14.197, 10.967, 4.283], [2.845, 12.369, 8.89], [9.485, 7.461, 4.868], [5.586, 11.712, 5.937], [11.852, 3.449, 3.07], [6.488, 8.21, 12.388], [8.264, 4.877, 11.187], [12.894, 10.57, 9.661], [6.359, 1.069, 5.532], [0.704, 1.438, 4.334], [9.289, 6.905, 0.977], [10.354, 8.115, 12.115], [10.7, 14.023, 9.547], [5.439, 6.695, 8.78], [6.268, 1.823, 12.03], [3.362, 8.934, 6.843], [6.069, 10.277, 9.29], [11.002, 9.874, 3.268], [13.952, 10.747, 0.806], [4.556, 6.398, 4.014], [4.121, 1.891, 2.248], [14.333, 1.891, 0.477], [5.11, 12.346, 1.615], [2.853, 9.712, 3.328], [8.672, 1.528, 2.285], [11.231, 1.747, 12.476], [0.083, 14.213, 10.826], [8.609, 13.932, 12.859], [9.152, 7.921, 8.767], [11.902, 5.42, 10.022], [7.458, 4.108, 4.593], [8.785, 10.872, 10.949], [1.458, 4.606, 2.835], [3.587, 7.609, 0.476], [1.731, 13.185, 2.522], [3.851, 3.382, 5.791], [13.313, 13.411, 6.962], [5.229, 12.58, 12.094], [1.582, 1.292, 7.95], [2.748, 8.809, 10.734], [12.158, 12.221, 12.74], [12.913, 8.249, 6.671], [11.688, 4.881, 14.0], [8.424, 12.291, 3.887], [9.368, 10.704, 0.471], [10.236, 0.745, 5.468], [0.157, 4.864, 6.694]], "Te": [[1.682, 10.752, 13.674], [4.193, 4.972, 12.041], [2.904, 0.414, 13.247], [13.626, 7.118, 2.694], [14.302, 7.574, 12.774], [0.708, 3.666, 11.522], [12.199, 13.735, 1.894]]}}, "run_times": ["melt and quench on a learned NEP in LAMMPS, and an anneal on PET-MAD-S 1.6, 6 runs (100 atoms): 1,103 to 1,274 s each on 4 vCPUs (AMD EPYC).", "r²SCAN+rVV10 relaxation in VASP, 6 runs (100 atoms): 389 to 952 s each on 16 vCPUs (AMD EPYC).", "r²SCAN response to a field in VASP, 4 runs (100 atoms): 1,016 to 2,211 s each on 16 vCPUs (AMD EPYC, Intel Xeon).", "r²SCAN+rVV10 force constants in VASP, 4 runs (100 atoms): 335 to 725 s each on 16 vCPUs (AMD EPYC, Intel Xeon).", "r²SCAN+rVV10 elastic constants in VASP, 6 runs (100 atoms): 600 to 1,143 s each on 16 vCPUs (AMD EPYC, Intel Xeon).", "HSE06 levels in VASP, 4 runs (100 atoms): 143 to 205 s each on 16 vCPUs (AMD EPYC, Intel Xeon).", "r²SCAN optical spectrum in VASP, 4 runs (100 atoms): 346 to 414 s each on 16 vCPUs (AMD EPYC, Intel Xeon)."]}